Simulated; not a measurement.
{"material": "amorphous Si₄O₅N₂", "defect": "In in place of Si", "method": "These results are calculated by density functional theory, in the hybrid HSE06 unless a key names another functional. The film is modelled by 6 periodic cells, with no surface, which were chosen from 32 for a low energy, a wide gap and few dangling bonds. First learned NEP potentials quenched them from the melt at about 4 K/ps and a chosen density, with springs against gas molecules, and the learned PET-MAD-S 1.6 annealed those. r²SCAN then aged each by keeping whichever of over 100 local disturbances lowered it, and r²SCAN+rVV10 relaxed it to zero stress. Plain r²SCAN then relaxed its atoms once more. Each site is a random Si atom of a cell. The film only relaxes about the defect, and isn't melted or annealed with it, so an impurity that was there during growth may be bonded otherwise. Our plane-wave PAW DFT code relaxed each charge at fixed volume and spin, first in r²SCAN (500 eV) from distorted starts and from the neighbouring charges' structures, and then in HSE06 (450 eV) from the best of those, at the k-point (¼, ¼, ¼), with Γ too for the band edges. Spin–orbit coupling and zero-point motion are left out. Charged cells have Kumagai and Oba's correction, and vertical levels that of Gake et al., both in our own code, with the film's dielectric constants from perturbation theory in r²SCAN, at Γ in one to three of its cells.", "known_error": "In our tests, mostly on vacancies, H and main-group guests in oxides and nitrides, a site's thermodynamic level in HSE06 moved by 0.05 eV in VASP at the same structures (root mean square), by 0.2 in a cell four times as large, and by 0.2 with 60% more starts, which moved a mean of six sites by 0.1. Most hardly moved, and a few by 1 eV or more. Those starts moved HSE06's vertical levels by 0.4 eV, and formation energies in both HSE06 and r²SCAN by 0.2, apart from two sites in Si₃N₄. Where we compared them, HSE06's gaps of such cells lay from about 1.5 eV under measured ones (SiO₂ and AlN) to about 1 over (Nb₂O₅), so whether a level near an edge is in a real film's gap isn't settled.", "check_against_measurements": "We found no measured level of an identified defect in an amorphous nitride. In HSE06, eleven vertical levels in amorphous oxides were 0.9 eV from measured absorption, photoemission and detrapping energies (root mean square), which misses our bar of 0.6, though an absorption also has the attraction that these leave out. The error in a change was 1.2 eV, against 2.1 for predicting none. HSE06's thermodynamic levels in two silicate glasses failed against redox potentials in melts: under 80% of pairs were in order, and changes were worse than predicting none. A melt compensates each charge and these cells don't, and the errors follow the defect's charge, by about 1 eV for each unit.", "warnings": ["Some of these results are doubtful; see the notes after them."], "definitions": "A level is the Fermi level at which two relaxed charges are equal in energy, whatever barrier lies between them. A vertical level keeps the atoms of its first charge, and has no attraction between electron and hole. Each method's edges are its own highest filled and lowest empty levels of the same cell with nothing added. They can be tail states, and they and the film's own traps can lie on the miscoordinated atoms that a fast quench leaves. U is the level at which a charge gains an electron less that at which it loses one. It is given only at sites where every carrier is on or beside the defect, and the spin on the In changes in both steps with no bond between anions made or broken, so its mean needn't be the difference of the mean levels. A carrier counts as spread if under about half of it lies in a sphere of 15 atoms' volume. So small a cell can't hold a shallow, hydrogen-like state. A state with no unpaired electron is spin-restricted. Each method has its own state of each charge, which is the lowest that it found, except that one with a spread carrier has to be 0.7 eV lower to count, and one with a carrier trapped elsewhere 0.5 eV. Charges that weren't tried can be lower, as the film itself can trap further carriers. A bond is any contact within 0.45 Å of the covalent radii's sum that no third atom bridges at over 80°. Formation energies have the Fermi level at the method's own valence edge, and exchange atoms with tetragonal In and Si. They leave out what the glass itself gained, where undoing the defect shows a gain. If the In held all the change, its formal valence would be the charge plus 4. An atom's spin or share is that in its Voronoi cell.", "charges_tried": ["0", "−1", "−2"], "charges_left_out_as_too_large_for_the_cell": ["−3"], "site": "5 of 6", "place_angstrom": [0.4, 8.38, 6.9], "bonds_of_the_Si_that_was_there_in_r2scan": "O at 1.60, O at 1.63, N at 1.70, N at 1.71 Å", "the_host_cells_atoms_by_number_of_bonds_in_r2scan": {"N": {"2": 1, "3": 19}, "O": {"2": 49, "3": 1}, "Si": {"4": 40}}, "structure_before_relaxing_made_from_the_r2scan_host": {"lattice_angstrom": [[11.436, -0.091, 0.064], [-0.092, 11.406, 0.148], [0.065, 0.148, 11.152]], "positions_angstrom": {"N1": [10.45, 8.49, 7.92], "N2": [9.74, 11.21, 1.17], "N3": [2.96, 6.52, 1.05], "N4": [5.6, 7.33, 1.32], "N5": [2.16, 5.39, 9.82], "N6": [3.51, 3.82, 0.92], "N7": [4.33, 5.38, 3.16], "N8": [11.22, 1.05, 9.98], "N9": [2.45, 9.31, 1.1], "N10": [0.33, 5.61, 5.06], "N11": [7.03, 7.51, 9.93], "N12": [4.31, 1.19, 1.29], "N13": [8.2, 6.93, 7.5], "N14": [7.2, 0.73, 1.1], "N15": [5.28, 9.98, 1.99], "N16": [6.26, 11.31, 6.02], "N17": [2.19, 2.65, 9.19], "N18": [9.1, 6.66, 4.91], "N19": [1.09, 6.95, 7.54], "N20": [9.8, 6.37, 9.81], "O21": [4.19, 5.6, 5.84], "O22": [6.23, 3.07, 0.58], "O23": [2.22, 8.06, 9.94], "O24": [4.86, 5.73, 10.52], "O25": [0.94, 4.33, 7.57], "O26": [7.29, 8.11, 3.23], "O27": [6.69, 2.39, 7.07], "O28": [11.41, 8.08, 5.4], "O29": [8.11, 5.45, 2.86], "O30": [5.93, 6.0, 7.82], "O31": [3.61, 6.83, 8.09], "O32": [10.62, 11.05, 7.28], "O33": [7.74, 1.95, 4.75], "O34": [1.38, 9.65, 6.94], "O35": [5.77, 0.77, 3.4], "O36": [5.89, 3.79, 4.95], "O37": [8.21, 4.31, 6.11], "O38": [3.22, 10.98, 3.24], "O39": [0.96, 0.05, 1.4], "O40": [11.27, 3.72, 9.96], "O41": [10.38, 4.05, 3.48], "O42": [2.35, 0.18, 10.29], "O43": [8.47, 3.08, 1.95], "O44": [10.83, 7.11, 2.96], "O45": [11.01, 2.24, 1.1], "O46": [3.73, 8.16, 3.11], "O47": [1.71, 4.38, 3.02], "O48": [0.44, 7.33, 0.61], "O49": [10.23, 5.76, 7.17], "O50": [0.22, 10.03, 10.8], "O51": [4.71, 2.51, 9.94], "O52": [1.6, 0.58, 7.84], "O53": [6.08, 8.7, 7.55], "O54": [3.87, 2.71, 3.37], "O55": [4.31, 1.54, 7.54], "O56": [10.2, 5.16, 1.26], "O57": [7.99, 11.05, 3.52], "O58": [0.58, 2.87, 4.9], "O59": [8.27, 10.01, 7.29], "O60": [7.67, 9.54, 1.24], "O61": [1.11, 0.33, 5.26], "O62": [4.05, 4.14, 7.96], "O63": [9.16, 7.47, 0.86], "O64": [9.38, 10.39, 9.61], "O65": [6.46, 6.28, 4.73], "O66": [7.49, 5.68, 11.44], "O67": [6.15, 11.28, 8.44], "O68": [10.83, 0.9, 3.4], "O69": [8.9, 2.52, 10.7], "O70": [1.83, 1.58, 3.05], "Si71": [0.71, 1.43, 4.19], "Si72": [5.82, 1.01, 7.18], "Si73": [3.29, 4.06, 2.65], "Si74": [7.16, 3.13, 5.7], "Si75": [1.98, 7.77, 0.42], "Si76": [6.14, 6.56, 11.08], "Si77": [6.46, 8.71, 1.93], "Si78": [10.53, 6.76, 1.38], "Si79": [0.43, 4.24, 4.03], "Si80": [8.2, 10.95, 1.85], "Si81": [5.21, 5.24, 4.64], "Si82": [10.77, 6.86, 4.54], "Si83": [9.67, 10.0, 8.05], "Si84": [0.43, 5.59, 6.76], "Si85": [7.76, 6.69, 3.84], "Si86": [3.83, 2.69, 8.61], "Si87": [10.4, 10.98, 10.72], "Si88": [9.7, 7.01, 8.34], "Si89": [2.21, 6.85, 8.86], "Si90": [10.54, 2.49, 10.7], "Si91": [0.77, 11.15, 6.87], "Si92": [4.67, 2.62, 0.38], "Si93": [5.69, 0.29, 1.81], "Si94": [3.62, 9.64, 2.38], "Si95": [8.71, 5.83, 6.33], "Si96": [3.38, 1.22, 2.77], "Si97": [1.27, 4.06, 9.17], "Si98": [7.68, 2.35, 0.74], "Si99": [6.68, 10.19, 7.3], "Si100": [4.44, 5.62, 7.44], "Si101": [7.05, 0.5, 4.37], "Si102": [8.53, 6.79, 10.74], "Si103": [6.75, 7.35, 8.24], "Si104": [4.18, 6.84, 2.22], "Si105": [1.48, 10.52, 0.4], "Si106": [1.43, 1.13, 9.33], "Si107": [9.27, 4.42, 2.36], "Si108": [3.35, 5.38, 11.11], "Si109": [11.04, 0.76, 1.8], "In110": [0.4, 8.38, 6.9]}}, "gap_in_hse06_ev": 5.08, "gap_in_r2scan_ev": 4.14, "levels": [{"charges": "0/−1", "above_valence_edge_in_hse06_ev": 1.17, "below_conduction_edge_in_hse06_ev": 3.91, "above_valence_edge_in_r2scan_ev": 0.59, "notes_on_hse06": ["Here a carrier lies mainly on the film's atoms beyond the defect's first neighbours at charge 0, in a trap that the film has anyway or that the defect made."]}, {"charges": "−1/−2", "above_valence_edge_in_hse06_ev": 4.81, "below_conduction_edge_in_hse06_ev": 0.28, "above_valence_edge_in_r2scan_ev": 3.93}], "vertical_levels": [{"from_charge": "−2", "to_charge": "−1", "above_valence_edge_in_hse06_ev": 2.01, "below_conduction_edge_in_hse06_ev": 3.07}], "states_in_hse06": [{"charge": "0", "unpaired_electrons": 1, "carriers": "some trapped elsewhere in the film", "lowest_of_the_charges_tried_at_fermi_levels": "below 1.17 eV", "formation_energy_in_r2scan_ev": 5.8, "bonds_of_the_added_In": "O at 1.96, O at 2.00, N at 2.04, N at 2.14 Å", "atoms_with_most_spin": [{"atom": "N20", "spin": 0.8, "from_the_added_atom_angstrom": 4.4, "bonds": "Si at 1.68, Si at 1.69 Å"}], "unpaired_electrons_tried_in_either_method": [1], "starts": {"HSE06": 3, "r²SCAN": 14}, "largest_force_ev_per_angstrom": 0.031, "relaxed_positions_of_atoms_that_moved_over_0.15_angstrom": {"N1": [10.44, 8.49, 8.09], "N17": [2.25, 2.67, 9.37], "N19": [1.15, 6.75, 7.65], "N20": [9.65, 6.2, 9.69], "O28": [11.4, 8.27, 4.99], "O32": [10.74, 10.95, 7.25], "O34": [1.86, 10.11, 7.08], "O42": [2.27, 0.08, 10.08], "O44": [10.73, 6.98, 2.86], "O52": [1.37, 1.1, 7.7], "O56": [10.11, 5.14, 1.13], "O63": [9.27, 7.49, 0.62], "Si91": [0.88, 11.34, 6.86], "In110": [0.73, 8.54, 6.76]}}, {"charge": "−1", "unpaired_electrons": 0, "lowest_of_the_charges_tried_at_fermi_levels": "above 1.17 eV and below 4.81 eV", "formation_energy_in_r2scan_ev": 6.39, "correction_included_in_hse06_ev": 0.24, "bonds_of_the_added_In": "O at 1.97, O at 2.00, N at 2.04, N at 2.09 Å", "unpaired_electrons_tried_in_either_method": [0], "starts": {"HSE06": 1, "r²SCAN": 8}, "largest_force_ev_per_angstrom": 0.032, "relaxed_positions_of_atoms_that_moved_over_0.15_angstrom": {"N17": [2.25, 2.68, 9.36], "N19": [1.2, 6.74, 7.61], "O28": [11.44, 8.25, 4.92], "O32": [10.76, 10.96, 7.25], "O34": [1.86, 10.06, 7.06], "O42": [2.28, 0.09, 10.11], "O44": [10.78, 6.88, 2.85], "O52": [1.42, 1.05, 7.72], "O56": [10.13, 5.08, 1.15], "Si78": [10.5, 6.67, 1.26], "Si91": [0.9, 11.31, 6.86], "In110": [0.68, 8.51, 6.74]}}, {"charge": "−2", "unpaired_electrons": 1, "carriers": "on or beside the defect", "lowest_of_the_charges_tried_at_fermi_levels": "above 4.81 eV", "formation_energy_in_r2scan_ev": 10.32, "correction_included_in_hse06_ev": 1.11, "bonds_of_the_added_In": "O at 2.02, O at 2.09, N at 2.19 Å", "atoms_with_most_spin": [{"atom": "In110", "spin": 0.62}], "unpaired_electrons_tried_in_either_method": [1], "starts": {"HSE06": 1, "r²SCAN": 12}, "largest_force_ev_per_angstrom": 0.023, "relaxed_positions_of_atoms_that_moved_over_0.15_angstrom": {"N1": [10.46, 8.44, 8.27], "N19": [1.28, 6.85, 7.46], "N20": [9.67, 6.07, 9.73], "O28": [11.46, 8.25, 5.02], "O31": [3.73, 6.86, 8.19], "O34": [1.81, 9.86, 7.08], "O44": [10.74, 6.94, 2.85], "O52": [1.46, 0.83, 7.74], "O64": [9.33, 10.54, 9.6], "Si83": [9.75, 9.88, 8.1], "Si102": [8.49, 6.66, 10.67], "In110": [1.89, 8.24, 5.88]}}], "notes_on_the_results": {"warnings": ["HSE06 often shares a hole between two O in silica, as at five of our six sites of Al there, where spin resonance finds it on one."]}}